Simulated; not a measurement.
{"formula": "Ba2Cu7Al12", "space_group": "P-6", "property": "optical response and colour of a metal", "method": {"name": "r²SCAN", "program": "dft", "known_error": "In our tests on 21 metals, its reflectance near 633 nm missed the measured one by 4 percentage points in the median, but by 19 to 28 in copper, TiN and AuAl₂, and in an earlier test by 38 in VN."}, "notes": ["The spectrum is that of independent particles, without local fields or spin–orbit coupling. The free electrons' damping isn't calculated, but taken as 0.1 eV. The transitions between bands are smeared by 0.1 eV, and their lifetimes, which would smooth peaks and dips, are left out.", "A reflectance is a flat surface's at normal incidence, and the colour is that of its mirror reflection in daylight. They and ε are means over polarisations. The film is free-standing and has that mean ε, and the sunlight is AM1.5G. The sphere is far smaller than the wavelength, and a value for a range is a mean over photon energy.", "r²SCAN puts the filled d bands of Cu too high, so any transitions from them begin too low, in a true metal by some tenths of an eV.", "The lowest plasmon is taken as the first energy at which ε₁ rises through zero with an ε₂ under 2, or under 5 if that zero is sharp. The strongest peak of energy loss can lie far higher. Over 8 eV ε₁ often grazes zero, so the plasmon can be many eV wide, and another zero could have counted. Its energy hasn't been tested against measurement."], "structure": {"cell": {"a": 10.12, "c": 4.062}, "sites": [["Ba", "1a", 0, 0, 0], ["Ba", "1d", "1/3", "2/3", 0.5], ["Cu", "1e", "2/3", "1/3", 0], ["Cu", "3j", 0.0473, 0.441, 0], ["Cu", "3k", 0.2654, 0.2362, 0.5], ["Al", "3j", 0.1062, 0.722, 0], ["Al", "3j", 0.3861, 0.1908, 0], ["Al", "3k", 0.0349, 0.2837, 0.5], ["Al", "3k", 0.5471, 0.4278, 0.5]], "relaxed_in": "r²SCAN", "starting_structure": "a calculated one from the Alexandria database"}, "values": {"unscreened_plasma_energy_of_free_electrons_eV": 3.81, "least_unscreened_plasma_energy_over_polarisations_eV": 2.99, "polarisation_of_plasmon_and_onset": "along c", "lowest_plasmon_eV": 12.72, "interband_onset_eV": null, "reflectance_percent": {"450 nm": 67, "550 nm": 65, "633 nm": 64, "650 nm": 64}, "permittivity_at_633_nm": {"ε1": -7.6, "ε2": 28}, "interband_ε2": {"0.5 eV": 119, "0.75 eV": 75, "1 eV": 60, "1.25 eV": 38, "1.5 eV": 31, "2 eV": 28, "3 eV": 14, "5 eV": 4.9}, "plasmonic_quality_−ε1/ε2_at_633_nm": 0.27, "colour_CIELAB": {"L*": 85, "a*": 0, "b*": -2, "C*": 2}, "sunlight_absorbed_by_an_opaque_piece_percent": 31, "daylight_through_a_10_nm_film_percent": 16, "width_of_hyperbolic_range_eV": 0.0, "absorption_of_a_small_sphere_in_water_um2_per_um3": {"400 to 700 nm": 11, "700 to 1350 nm": 3.6}, "mean_interband_ε2_from_800_to_2500_nm": 61}, "ground_state": {"method": "r²SCAN", "program": "dft", "energy_above_hull_meV_per_atom": 89, "magnetic_order": "none"}, "notes_on_the_results": {"notes": ["The free electrons' plasma energy is 3.81 eV (3.0 across c and 5.1 along c). The plasmon is given for light polarised along c, where the crystal conducts best. With the transitions between bands, the lowest plasmon lies at 12.72 eV, where that polarisation's ε₁ rises through zero and ε₂, with the free electrons' part, is 0.67.", "For light polarised along c, the ε₂ of the transitions between bands is already over 1 at 0.3 eV, the lowest energy that is looked at, so no onset is given. A clear window, in which it stays under 1 just above the plasmon, is looked for only where the plasmon lies under 5 eV.", "At 633 nm, depending on the polarisation, it reflects 66% across c and 59% along c, a contrast of 7 points.", "The absorption of a small sphere of it in water has no strong, clear peak between 0.5 and 5 eV, but rises to 98 μm² per μm³ by 5 eV. The sphere's plasmon needs ε₁ near −3.5 and a small ε₂."]}, "run_times": {"this_property": ["r²SCAN single point with independent-particle optics (21 atoms, 275 k-points, 215 bands, k·p interpolation between the k-points): 1.8 min on 16 vCPUs (Intel Xeon)."]}}